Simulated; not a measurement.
{"material": "amorphous Sn₇₉Al₂₁ oxide", "family": "amorphous oxide semiconductors", "design": {"base": "Sn", "second": "Al", "second_percent": 21, "third": null, "third_percent": 0, "fourth": null, "fourth_percent": 0}, "nominal_atomic_percent": {"Al": 7.25, "O": 65.46, "Sn": 27.29}, "method": "The learned potential PET-MAD-S 1.6 cooled 6 melts of about 100 atoms (starting temperature 3200 to 3700 K) at 71 to 81 K/ps, with its pressure corrected to DFT's, to 45% of their starting temperature, and then to 300 K in a few ps. r²SCAN+rVV10 then relaxed each glass's atoms and volume at 0 K. Springs kept the hot anions from pairing. So fast a quench leaves more disorder than a real glass has, and the composition may really crystallise or unmix. VASP then calculated the cells in r²SCAN+rVV10 at one k-point, without spin. A cell counts as relaxed if no force is over 0.15 eV/Å. A learned potential proposes how the ions follow a strain or a field, and directions in which it slides are pinned. That can leave one cell's modulus a fifth too high. The moduli are Voigt's averages, an upper bound. Neighbours are counted within 1.32 times the cation's usual distance to its three nearest anions, and their means are over the cations. The mean bond length averages each kind of bond's median. The formation energy is from the elements' crystals and molecules, whose runs had their own cutoff and k-meshes, with no correction. The electrons' responses are plain r²SCAN's. ε∞ is from our DFT code, by perturbation theory on a 3×3×3 mesh, with the cells as VASP had relaxed them. The ions' part of κ is VASP's, with Born charges from a finite field at one k-point. The spectrum is VASP's, of independent electrons on a 3×3×3 mesh, with the empty bands raised by HSE06's shift. Tauc's line is fitted where α is 30,000 to 200,000 per cm, and no gap is given where it ends well below the cells' lowest transitions. The index is at 633 nm, from our DFT code's ε∞, with that spectrum's dispersion.", "check_against_measurements": {"summary": "Against measurements on dense films and bulk glasses of oxides and oxynitrides, this method's mean error, and its root-mean-square error in a change, were: density 1% low and 5% (45 cases); Young's modulus 18% low and 21% (29 cases); index 1% high and 3% (34 cases); dielectric constant κ 3% low and 37% (76 cases); Tauc gap 13% low and 23% (31 cases, and 1 with no value). Over amorphous materials of all sorts, they were 1% high and 2% for 50 bond lengths, and 1% high and 13% for 53 coordination numbers. No formation energy or thermal conductivity was compared. Those cases had ε∞ from VASP's finite field at one k-point, so the index and κ with our DFT code's ε∞ haven't been compared with measurements.", "properties": {"density": {"bar": "met", "least_change_taken_as_resolved": "12%"}, "Young's modulus": {"bar": "missed, with an error in a change of 21% (23% among films), against a bar of 11% and 64% for predicting no change", "least_change_taken_as_resolved": "26%"}, "refractive index": {"bar": "missed, with an error in a change of 4.1% among films, against a bar of 3.5% and 19% for predicting no change", "least_change_taken_as_resolved": "7%"}, "dielectric constant κ": {"bar": "missed, with an error in a change of 37% (45% among films), against a bar of 15% and 90% for predicting no change", "least_change_taken_as_resolved": "57%"}, "mean bond length": {"bar": "missed, with an error in a change of 2.7% among films, against a bar of 2% and 22% for predicting no change", "least_change_taken_as_resolved": "4%"}, "mean coordination number": {"bar": "missed, with an error in a change of 13% (15% among films), against a bar of 10% and 69% for predicting no change", "least_change_taken_as_resolved": "17%"}}}, "density_g_per_cm3": {"mean": 5.966, "standard_error": 0.045, "cells": 6}, "youngs_modulus_gpa": {"mean": 126.756, "standard_error": 4.746, "cells": 6}, "refractive_index": {"mean": 2.043, "standard_error": 0.012, "cells": 4}, "static_dielectric_constant": {"mean": 13.301, "standard_error": 0.634, "cells": 4}, "tauc_gap_ev": {"mean": 2.497, "standard_error": 0.058, "cells": 4}, "mean_coordination": {"mean": 5.589, "standard_error": 0.041, "cells": 6}, "mean_bond_length_angstrom": {"mean": 2.022, "standard_error": 0.003, "cells": 6}, "formation_energy_ev_per_atom": {"mean": -1.994, "standard_error": 0.012, "cells": 6}, "reuss_lower_bound_on_youngs_modulus_gpa": 107.957, "neighbours": {"Al": {"O": {"number": 4.75, "median_distance_angstrom": 1.823}}, "O": {"Al": {"number": 0.533, "median_distance_angstrom": 1.823}, "Sn": {"number": 2.418, "median_distance_angstrom": 2.066}}, "Sn": {"O": {"number": 5.816, "median_distance_angstrom": 2.066}}}, "spectrum": {"note": "Near and below the gap it includes the defect states that so fast a quench leaves.", "photon_energy_ev": [1.5, 2.0, 2.5, 3.0, 3.5, 4.0, 4.5, 5.0, 5.5], "epsilon_2": [0.0, 0.013, 0.023, 0.121, 0.382, 0.663, 0.952, 1.204, 1.399]}, "notes_on_the_results": {"remarks": ["HSE06's highest filled and lowest empty levels at Γ, which may be a defect's, lie 2.39, 2.53, 1.93, 2.63 eV apart in the cells. It puts the six levels on each side of the gap 1.14 eV further apart, on average, than r²SCAN does.", "Tauc's line is fitted to the cells' mean r²SCAN spectrum of independent electrons, raised by that much, where α is 30,000 to 200,000 cm⁻¹. α first reaches 10,000 cm⁻¹ at 3.05 eV and 100,000 cm⁻¹ at 4.55 eV.", "The cells' own indices are 2.025, 2.019, 2.065, 2.062, and those cells' mean density is 5.965 g/cm³."]}, "run_times": ["melt and quench on the learned potential PET-MAD-S 1.6, 2 runs (101 to 104 atoms): 5,962 to 11,098 s each on 4 vCPUs (AMD EPYC).", "r²SCAN response to a field in our DFT code, 4 runs (96 to 101 atoms): 25 to 32 s each on one H100."]}